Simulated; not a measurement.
{"formula": "Rb4SeS", "space_group": "R-3m", "property": "electric field gradients and quadrupole couplings", "method": {"name": "r²SCAN+rVV10", "program": "dft", "known_error": "In our tests on 74 crystals, 83 quadrupole couplings of various elements lay typically 10% from the measured ones, and within 25% four times in five, though small ones can be far off."}, "notes": ["The gradients are for atoms at rest. Vzz is the tensor's principal value of largest size. A coupling is the size of eQVzz/h, for the isotope's tabulated quadrupole moment Q (Stone, IAEA, INDC(NDS)-0833, 2021). A site's number counts its element's sites in the structure's order.", "The remaining notes are on the crystal's structure and ground state.", "The gap in r²SCAN+rVV10 is typically 20 to 30% too narrow, by our tests."], "values": {"sites": {"Rb1": {"Vzz_1e21_V_per_m2": 0.55, "asymmetry": 0.0, "Vzz_axis": "along c (towards a neighbouring Se)", "isotope": "87Rb", "quadrupole_coupling_size_MHz": 1.77, "highest_NQR_line_MHz": 0.885}, "Rb2": {"Vzz_1e21_V_per_m2": -0.65, "asymmetry": 0.0, "Vzz_axis": "along c (towards a neighbouring S)", "isotope": "87Rb", "quadrupole_coupling_size_MHz": 2.11, "highest_NQR_line_MHz": 1.05}, "Se": {"Vzz_1e21_V_per_m2": 1.09, "asymmetry": 0.0}, "S": {"Vzz_1e21_V_per_m2": -0.52, "asymmetry": 0.0, "isotope": "33S", "quadrupole_coupling_size_MHz": 0.871, "highest_NQR_line_MHz": 0.435}}}, "structure": {"cell": {"a": 5.545, "c": 27.178}, "sites": [["Rb", "6c", 0, 0, 0.1274], ["Rb", "6c", 0, 0, 0.3775], ["Se", "3a", 0, 0, 0], ["S", "3b", 0, 0, 0.5]], "relaxed_in": "r²SCAN+rVV10", "starting_structure": "a calculated one from the Alexandria database"}, "ground_state": {"method": "r²SCAN+rVV10", "program": "dft", "energy_above_hull_meV_per_atom": 4, "magnetic_order": "none"}, "run_times": {"this_property": ["r²SCAN+rVV10 single point with electric field gradients (6 atoms, 196 k-points): 21 s on 4 vCPUs (Intel Xeon)."]}}